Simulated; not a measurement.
{"formula": "TiCoNiRh", "space_group": "Pmmm", "property": "orbital make-up of the electronic states", "method": {"name": "r²SCAN, with Löwdin's projections of the states", "program": "our DFT code", "known_error": "In our tests on 61 crystals, our DFT code and VASP agreed within 0.05 eV on a centre and 1 point on a share nine times in ten, but another choice of orbitals often changes a share by 10 to 60% of itself, and typically moves a centre by 0.1 eV, or by 0.3 for an early metal's d and 0.7 for a metal's p."}, "notes": ["Our DFT code projects the states on free atoms' orbitals, made orthogonal by Löwdin's method, and our own script averages over energy, so counts and shares are approximate.", "A shell's centre is the mean energy of the middle 80% of its filled states, over all its element's atoms, and its marks are the means around their 10% and 90% points. Its count includes its share of the bonds, so a formally empty shell has one too.", "Energies are from the Fermi level, and states are counted down to −12 eV, or −17 for Ti 3d. A shell may have gaps between its marks, so its centre is a mean and needn't be a level. Weight in a distant band can pull a mark far out, and the centre too.", "Densities of states are of both spins, and are converged to about 5%, except beside narrow peaks and in dips. Those at the Fermi level are averaged over about 0.1 eV, so beside a steep edge they take in its tail.", "The rest of the states lies in shells that aren't named, such as most elements' outer s, or in no orbital, as between the atoms. Most metals' empty p shells aren't projected on, so their neighbours' counts and shares take in part of that weight.", "The remaining notes are on the crystal's structure and ground state.", "r²SCAN puts the magnetic metals Cr, Fe and Co too low in energy beside many of their compounds, so one that has been made can seem unstable, most of all where that element is among its competing phases.", "r²SCAN can give a metal moments that are too large, or that the real one lacks, and can choose the wrong order."], "structure": {"cell": {"a": 3.722, "b": 3.634, "c": 3.699}, "sites": [["Ti", "1a", 0, 0, 0], ["Co", "1d", 0.5, 0, 0.5], ["Ni", "1g", 0, 0.5, 0.5], ["Rh", "1f", 0.5, 0.5, 0]], "relaxed_in": "r²SCAN", "starting_structure": "a calculated one from the Alexandria database"}, "values": {"filled_shells": {"Ti 3d": {"electrons_per_atom": 2.9, "centre_eV": -2.53, "lower_mark_eV": -4.8, "upper_mark_eV": -0.6}, "Co 3d": {"electrons_per_atom": 7.7, "centre_eV": -2.41, "lower_mark_eV": -4.3, "upper_mark_eV": -0.6}, "Ni 3d": {"electrons_per_atom": 8.8, "centre_eV": -1.94, "lower_mark_eV": -3.8, "upper_mark_eV": -0.8}, "Rh 4d": {"electrons_per_atom": 8.4, "centre_eV": -3.13, "lower_mark_eV": -4.9, "upper_mark_eV": -1.0}}, "states_at_the_fermi_level_per_eV_per_atom": 0.5, "mean_states_per_eV_per_atom_in_ranges_from_the_fermi_level": {"−1.5 to 0 eV": 1.38, "−0.3 to 0 eV": 0.7, "0 to 0.3 eV": 0.42, "0 to 1.5 eV": 0.68}, "shares_at_the_fermi_level_percent": {"Co 3d": 38, "Rh 4d": 17, "Ti 3d": 16, "Ni 3d": 15, "the rest": 14}, "states_at_the_fermi_level_per_eV_per_atom_of_its_element": {"Ti 3d": 0.32, "Co 3d": 0.76, "Ni 3d": 0.3, "Rh 4d": 0.34}}, "ground_state": {"method": "r²SCAN", "program": "our DFT code", "energy_above_hull_meV_per_atom": 43, "magnetic_order": "ferromagnetic"}, "notes_on_the_results": {"notes": ["Within 1.5 eV of the Fermi level the density of states, per eV and atom and averaged over about 0.1 eV, is highest (2.19) at the lower end of that range. Within 1.5 eV of the Fermi level it is lowest (0.31) at +0.55 eV."]}, "run_times": {"this_property": ["Our DFT code, r²SCAN single point with density of states (4 atoms, 10×10×10 k-mesh, 18×18×18 k-mesh for the density of states, spin-polarised): 36 s on 16 vCPUs (AMD EPYC)."]}}